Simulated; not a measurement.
{"formula": "C12H10N4O2", "space_group": "C2/c", "property": "refractive index and optical absorption", "method": {"name": "r²SCAN+rVV10 by independent particles, moved to HSE06's gap, without excitons, local fields, phonons or spin–orbit coupling", "program": "dft", "known_error": "In our tests on three crystals of molecules or rare-gas atoms the refractive index was 6 to 9% too high, partly because their relaxed cells are denser than the measured ones."}, "notes": ["Local fields, which are strong in a molecule or a molecular ion, would lower the index most along its bonds, and can halve the birefringence, though they hardly changed a carbonate's.", "The onsets rest on HSE06's gap, which is too narrow in such crystals, and leave out excitons, which lower a real edge and so take back much of that error, or reverse it. In our two tests, that gap lay 0.3 and 0.4 eV above the measured edge of absorption.", "Coordinates of k are in the reciprocal axes of the conventional cell.", "The remaining notes are on the crystal's structure and ground state.", "In a crystal of molecules, the gap in r²SCAN+rVV10 was typically 35 to 45% narrower than by G₀W₀ in our tests."], "values": {"refractive_index_at_long_wavelengths": 1.78, "electronic_permittivity": 3.18, "refractive_index_at_589_nm": 1.82, "refractive_index_at_589_nm_by_polarisation": {"at 24° from c": 1.64, "along b": 1.82, "at 30° from a": 2.0}, "birefringence_at_long_wavelengths": 0.318, "birefringence_at_589_nm": 0.353, "abbe_number": 26, "onset_of_direct_absorption_at_1_per_μm_eV": 4.72, "onset_above_band_gap_eV": 0.07, "onset_of_direct_absorption_at_10_per_μm_eV": 4.89, "direct_absorption_at_589_nm_per_μm": 0, "efficiency_of_an_ideal_solar_cell_0.5_μm_thick_by_direct_absorption_percent": 0.0}, "structure": {"cell": {"a": 13.051, "b": 11.072, "c": 7.166, "beta": 95.58}, "sites": [["C", "8f", 0.0905, 0.1322, 0.0177], ["C", "8f", 0.1101, 0.3948, 0.7116], ["C", "8f", 0.1254, 0.2231, 0.1413], ["C", "8f", 0.1559, 0.0361, 0.9897], ["C", "8f", 0.2166, 0.3847, 0.8061], ["C", "8f", 0.2236, 0.2143, 0.2338], ["H", "8f", 0.0144, 0.1373, 0.9431], ["H", "8f", 0.0797, 0.4622, 0.3859], ["H", "8f", 0.0768, 0.2999, 0.1629], ["H", "8f", 0.1308, 0.0369, 0.3951], ["H", "8f", 0.2459, 0.2176, 0.6675], ["O", "8f", 0.0771, 0.327, 0.5841], ["N", "8f", 0.0522, 0.4856, 0.7754], ["N", "8f", 0.2486, 0.4723, 0.9265]], "relaxed_in": "r²SCAN+rVV10", "starting_structure": "a measured one from the Crystallography Open Database"}, "ground_state": {"method": "r²SCAN+rVV10", "program": "dft", "energy_above_hull_meV_per_atom": 240, "magnetic_order": "none"}, "notes_on_the_results": {"notes": ["Every transition is moved up by 1.13 eV, which makes the least direct gap 4.67 eV, as in HSE06. That is also its band gap, to within 0.02 eV.", "The transition across r²SCAN+rVV10's least direct gap, at a point near k = (0.8, 0.04, −0.08), is weak: its Kane energy 2|p|²/m is 0.06 eV, as a mean over polarisations. That is summed over the 2 transitions within about 0.03 eV of the lowest. The first transition at that point whose mean Kane energy is 1 eV or more lies 0.87 eV higher.", "Some polarisation reaches 1 per μm at 4.70 eV, and at 4.80 eV all of them do, a spread of 0.10 eV. The first polarisation lies at 43° from a and the last at 33° from c, 85° apart.", "Up to 12 eV, the mean ε₂, smoothed by 0.1 eV, has peaks of 4.1 at 5.6 eV, 6.8 at 6.3 eV and 1.6 at 8.7 eV.", "The remaining notes are on the crystal's structure and ground state.", "Its volume ends 7% smaller than in the measured structure from which it began. The calculation leaves out thermal and zero-point expansion."]}, "run_times": {"this_property": ["HSE06 single point with band energies (56 atoms, 12 k-points, bands at 5 k-points): 55 s on 16 vCPUs (Intel Xeon).", "r²SCAN+rVV10 single point with independent-particle optics (56 atoms, 30 k-points, 15-point k-mesh for the optics, 219 bands, k·p interpolation between the k-points): 28 s on 16 vCPUs (Intel Xeon).", "r²SCAN+rVV10 single point with independent-particle optics (56 atoms, 30 k-points, 1 k-point for the optics, 83 empty bands): 26 s on 16 vCPUs (Intel Xeon).", "Together these used 29 vCPU-minutes."]}}